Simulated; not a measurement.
{"formula": "Cs3LiTi7O16", "space_group": "P1", "property": "point defect", "of": {"defect": "interstitial O"}, "method": {"name": "HSE06 supercell at one k-point, with the atoms held where r²SCAN left them after a search in PBEsol, and corrected for its size", "program": "VASP 6.6.1, with our DFT code for the band gap and the permittivities, and pydefect 0.10.1 for the correction"}, "notes": ["Charges from +2 to −2 were calculated, in a supercell of 81 atoms whose images lie 10.3 Å apart. There, at one mean-value k-point, away from Γ, VASP relaxed 18 defect structures with PBEsol, and then, with r²SCAN, the best at each charge that the defect held. A relaxation stops, often at its first step in the second functional, once it is predicted to gain under 4 meV more in the first or 8 meV in the second, and that gain is counted. One that runs out of steps may have up to 50 meV left. The size correction (after Kumagai and Oba) uses a static permittivity of 9 to 55 by axis.", "Each charge's spin was chosen at a k-point that splits degenerate levels, and in PBEsol unless another came close there, so a higher one may be the true one. Only its likeliest places were calculated, so a lower one may have been missed. Only the nearest neighbours are listed, so longer bonds may be left out.", "The remaining notes are on the crystal's structure and ground state.", "In a wide-gap oxide of Ti, V, Nb, Ta, Mo or W, the gap in r²SCAN is typically 0 to 15% below the measured edge of absorption, by our tests."], "caution": "Some of these results are doubtful; see the notes after them.", "values": {"host_band_gap_eV": 4.56, "stable_charges": [2, 1, 0, -2], "transition_levels": [{"charges": "+2/+1", "above_valence_band_eV": 0.66, "below_conduction_band_eV": 3.9}, {"charges": "+1/0", "above_valence_band_eV": 1.58, "below_conduction_band_eV": 2.98}, {"charges": "0/-2", "above_valence_band_eV": 2.46, "below_conduction_band_eV": 2.1}]}, "structure": {"cell": {"a": 7.06, "b": 7.089, "c": 8.819, "alpha": 103.73, "beta": 89.93, "gamma": 114.7}, "sites": [["Cs", "1a", 0, 0, 0], ["Cs", "1a", 0.311, 0.6888, 1.0077], ["Cs", "1a", 0.6946, 0.318, 1.0157], ["Li", "1a", 0.0445, 0.6405, 0.3747], ["Ti", "1a", -0.0431, 0.3567, 0.6179], ["Ti", "1a", 0.2035, 0.0981, 0.6194], ["Ti", "1a", 0.285, 0.3971, 0.3735], ["Ti", "1a", 0.449, 0.8498, 0.6183], ["Ti", "1a", 0.5464, 0.145, 0.3906], ["Ti", "1a", 0.7107, 0.6037, 0.6191], ["Ti", "1a", 0.803, 0.8811, 0.3741], ["O", "1a", 0.0545, 0.1639, 0.4429], ["O", "1a", 0.1521, 0.4391, 0.2325], ["O", "1a", 0.0967, 0.272, 0.752], ["O", "1a", 0.2063, 0.5736, 0.5653], ["O", "1a", 0.3134, 0.9241, 0.4522], ["O", "1a", 0.3347, 1.0096, 0.7559], ["O", "1a", 0.3989, 0.2137, 0.2563], ["O", "1a", 0.4502, 0.3349, 0.5756], ["O", "1a", 0.5532, 0.6628, 0.4389], ["O", "1a", 0.6023, 0.7772, 0.7509], ["O", "1a", 0.6567, 0.9834, 0.2566], ["O", "1a", 0.6967, 0.0887, 0.5751], ["O", "1a", 0.7976, 0.4111, 0.4523], ["O", "1a", 0.8911, 0.7357, 0.233], ["O", "1a", 0.8667, 0.5418, 0.7556], ["O", "1a", 0.9388, 0.8413, 0.565]], "relaxed_in": "r²SCAN", "starting_structure": "a guess, made by putting other elements into another crystal's structure, and relaxing or resizing it with learned potentials"}, "ground_state": {"method": "r²SCAN", "program": "our DFT code", "energy_above_hull_meV_per_atom": 0, "magnetic_order": "none"}, "notes_on_the_results": {"notes": ["VASP then ran HSE06 on five of the defect's structures and on the perfect cell, with the atoms held. Those are the states that were stable in r²SCAN or might become so, and the hybrid hasn't tested any other charge. The valence-band top is the perfect cell's highest level, moved by r²SCAN's step from its k-point to the true top, and the gap of 4.6 eV is HSE06's by our DFT code.", "As the Fermi level rises through the gap, the defect's charge goes from +2 to +1, then 0, then −2. (+2/+1) lies 0.66 eV above the valence-band top and 3.90 eV below the conduction-band bottom. (+1/0) lies 1.58 eV above the valence-band top and 2.98 eV below the conduction-band bottom. (0/−2) lies 2.46 eV above the valence-band top and 2.10 eV below the conduction-band bottom. It takes more than one electron at once (negative U), and there the charge −1 lies 0.69 eV higher.", "Counting from the valence-band top, the study from r²SCAN's energies, in the same gap, has (+2/+1) at 0.79 eV; (+1/0) at 1.49 eV; (0/−2) at 2.38 eV.", "At a charge of −2, it has 1 Ti at 1.70 Å, and one Ti atom has moved 1.0 Å towards it. At a charge of 0, it has 1 O at 1.49 Å, and one Cs atom has moved 1.0 Å towards it. At a charge of +1, with one unpaired electron and 92% of the atoms' spin on two O, it has 1 O at 1.33 Å. At a charge of +2, with two unpaired electrons and 85% of the atoms' spin on two O, it has 1 O at 1.26 Å, and one Cs atom has moved 1.1 Å away from it.", "At a charge of +2, HSE06 leaves a force of 2.5 eV/Å, net of any in the perfect cell, on an atom, so that state might gain up to some tenths of an eV by relaxing.", "In the study in r²SCAN, the last hole at a charge of +2 is bound hardly more deeply, if at all, than one that traps itself in the perfect crystal, which gains 0.66 eV with its self-interaction avoided. So it may belong or pass to the host, and that charge may not be stable. In such a compound of Ti, HSE06's gap may be too wide as well as too narrow, and the levels' depths err with it.", "The remaining notes are on the crystal's structure and ground state.", "The crystal's relaxation moved far from the starting structure."], "on_the_method": {"known_error": "This sort of defect wasn't checked systematically, but donors' levels deeper than 0.1 eV were 0.3 eV from measured ones on average, and anion vacancies' 0.5 eV."}}, "run_times": {"this_property": ["Our DFT code, r²SCAN single point (27 atoms, 24 k-points): 28 s on 4 vCPUs (Intel Xeon).", "Our DFT code, HSE06 single point with band energies (27 atoms, 18 k-points, bands at 4 k-points): 3.1 min on 16 vCPUs (Intel Xeon).", "Our DFT code, r²SCAN single point with band energies (27 atoms, 48 k-points, bands at 4 k-points): 10 s on 16 vCPUs (AMD EPYC).", "Our DFT code, r²SCAN DFPT Γ-point phonons, permittivity and Born charges with their ground state (27 atoms, 24 k-points, further k-points of its own for the field's response): 76 s on 16 vCPUs (AMD EPYC).", "pydefect, finite-size charge corrections, 21 runs: 2 to 4 s each on 4 vCPUs (AMD EPYC), summing to 67 s.", "Its runs, timed or not, include those on the perfect crystal, and the semilocal search for the defect's structures."]}}